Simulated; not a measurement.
{"formula": "Sr2GaNbO6", "space_group": "C2/m", "property": "lattice thermal conductivity", "of": {"temperature_K": 300}, "method": {"name": "the phonons' Boltzmann equation with three-phonon, four-phonon and isotope scattering, and wave-like tunnelling between branches, on forces from r²SCAN", "program": "The DFT code, phono3py 4.13 and FourPhonon 1.3, with our own scripts for the force constants", "known_error": "In our test of r²SCAN near 300 K on 44 crystals that are bonded in three dimensions, it lay typically 13% above single crystals' measured values and 50% above polycrystals', and one in ten was off by a factor of 2."}, "notes": ["The crystal is taken as perfectly ordered, and any mixing of its elements on one kind of site, as in a solid solution, would usually lower the conductivity, and greatly if their masses differ widely.", "The conductivity is a mean over directions, for the perfect lattice as it is at 0 K, whether or not that survives to this temperature.", "The force constants were fitted to the forces in 142 randomly displaced supercells, with Born charges found by perturbation theory with r²SCAN.", "The strongest bonds set the cubic forces' share, which says little of a loosely held atom.", "The carriers' medians are weighted by the heat that each mode carries, and that of the free path needn't be the product of the other two. These medians follow whichever modes still carry the heat, so more scattering can raise them.", "Branches are counted from the lowest at each wavevector.", "The phonons' mesh has 810 wavevectors, and a listed mode's share of the heat is that of all its equivalent wavevectors together. The modes nearest Γ also stand for the longer waves that the mesh misses, so their shares, and those of the lowest frequencies, depend on the mesh. The four-phonon rates are sampled at random, so the lifetime and share of a mode that is scattered mostly that way can be far off.", "Tunnelling between branches is in the conductivity, and is left out of the shares of the heat and of the medians.", "An element's sites are numbered in the order in which the structure lists them.", "Wavevectors q are in the reciprocal axes of the conventional cell.", "The remaining notes are on the crystal's structure and ground state.", "In a wide-gap oxide of Ti, V, Nb, Ta, Mo or W, the gap in r²SCAN is typically 0 to 15% below the measured edge of absorption, by our tests."], "values": {"conductivity_W_per_m_K": 4.3, "conductivity_by_axis_W_per_m_K": {"a": 4.1, "b": 4.4, "c": 4.5}, "principal_conductivities_W_per_m_K": [3.9, 4.4, 4.5], "isotopically_pure_conductivity_W_per_m_K": 4.3, "conductivity_in_100_nm_grains_W_per_m_K": 3.8, "conductivity_by_axis_within_one_100_nm_grain_W_per_m_K": {"a": 3.6, "b": 3.9, "c": 4.0}, "frequency_below_which_heat_is_carried_in_100_nm_grains_cm-1": {"50%": 156, "90%": 356}, "percent_of_heat_by_the_lowest_three_branches_in_100_nm_grains": 36, "lattice_thermal_diffusivity_mm2_per_s": 1.6, "isochoric_heat_capacity_MJ_per_m3_K": 2.71, "heat_carriers": {"median_free_path_nm": 3.6, "median_speed_km_per_s": 3.1, "median_lifetime_ps": 1.4, "percent_of_heat_capacity_that_carries_half_the_heat": 6.0}, "frequency_below_which_heat_is_carried_cm-1": {"50%": 121, "90%": 344}, "percent_of_heat_by_frequency_cm-1": {"0 to 50": 15, "50 to 100": 29, "100 to 150": 10, "150 to 200": 18, "200 to 250": 9, "250 to 300": 5, "300 to 350": 4, "350 to 400": 4, "over 400": 5}, "percent_of_heat_by_branch": {"1": 13, "2": 20, "3": 10, "4": 5, "5": 2, "6": 1, "7 to 30": 48}, "modes_that_carry_the_most_heat": [{"branch": 3, "at": "q = (1/5, 0, −1/9)", "equivalent_wavevectors": 2, "frequency_cm-1": 56, "speed_km_per_s": 7.1, "lifetime_ps": 13, "percent_of_heat": 2.8}, {"branch": 3, "at": "q = (0, 0, 1/9)", "equivalent_wavevectors": 2, "frequency_cm-1": 60, "speed_km_per_s": 7.1, "lifetime_ps": 12, "percent_of_heat": 2.7}, {"branch": 2, "at": "q = (1/5, 0, 0)", "equivalent_wavevectors": 2, "frequency_cm-1": 35, "speed_km_per_s": 4.0, "lifetime_ps": 29, "percent_of_heat": 2.1}, {"branch": 2, "at": "q = (1/5, 1/9, −1/9)", "equivalent_wavevectors": 4, "frequency_cm-1": 41, "speed_km_per_s": 3.8, "lifetime_ps": 18, "percent_of_heat": 1.9}, {"branch": 3, "at": "q = (0, 1/9, 0)", "equivalent_wavevectors": 2, "frequency_cm-1": 48, "speed_km_per_s": 7.0, "lifetime_ps": 9.8, "percent_of_heat": 1.8}, {"branch": 2, "at": "q = (0, 1/9, 1/9)", "equivalent_wavevectors": 4, "frequency_cm-1": 43, "speed_km_per_s": 3.9, "lifetime_ps": 16, "percent_of_heat": 1.7}, {"branch": 2, "at": "q = (0, 1/9, 0)", "equivalent_wavevectors": 2, "frequency_cm-1": 27, "speed_km_per_s": 4.0, "lifetime_ps": 24, "percent_of_heat": 1.5}, {"branch": 2, "at": "q = (1/5, 0, −1/9)", "equivalent_wavevectors": 2, "frequency_cm-1": 31, "speed_km_per_s": 3.9, "lifetime_ps": 15, "percent_of_heat": 1.0}], "heat_capacity_weighted_anharmonic_linewidth_percent_of_frequency": 3.3, "cubic_forces_at_classical_thermal_displacements_percent_of_harmonic": 13, "four_phonon_percent_of_heat_carrying_phonons_scattering": 15, "tunnelling_percent_of_conductivity": 14}, "structure": {"cell": {"a": 9.652, "b": 5.574, "c": 5.593, "beta": 125.4}, "sites": [["Sr", "4i", 0.2503, 0, 0.7516], ["Ga", "2a", 0, 0, 0], ["Nb", "2d", 0, 0.5, 0.5], ["O", "4i", 0.2499, 0, 0.2887], ["O", "8j", 0.0199, 0.2498, 0.7699]], "relaxed_in": "r²SCAN", "starting_structure": "a calculated one from the Alexandria database"}, "ground_state": {"method": "r²SCAN", "program": "dft", "energy_above_hull_meV_per_atom": 0, "magnetic_order": "none"}, "notes_on_the_results": {"notes": ["The direction of the lowest principal value lies 6° from the normal to b and c.", "The conductivity would be 20% higher without four-phonon scattering, and 3% lower in the relaxation-time approximation.", "Our own correction for the longest sound waves, which phono3py's mesh samples poorly, gives 8% of the conductivity.", "The grains' walls are taken to scatter every phonon. The conductivity in grains includes 0.62 W/(m K) of tunnelling, which was calculated again with the walls' scattering added to the modes' widths. The values by axis within one grain include tunnelling.", "Tunnelling isn't calculated again for the mean values without four-phonon scattering and with one isotope of each element, but is held at 0.62 W/(m K).", "By the fitted force constants, the lowest optical mode at Γ is 46 cm⁻¹, with 99% of its kinetic energy on O (85% on O2 and 15% on O1); and the lowest mode of the waves that double the cell, at the zone-boundary point q = (1, 0, 0), is 37 cm⁻¹, with 67% of its kinetic energy on O (67% on O2) and 33% on Sr. Under 40 cm⁻¹ the fit can be off by tens of cm⁻¹, and can hide a weak instability. A mode can be low because its atoms are heavy, so these shares needn't show which atom is held most loosely. But a separate calculation by frozen waves gave 34 cm⁻¹ for the lowest optical mode at Γ. So at least one of the two calculations is off there, and the conductivity may be too.", "A separate calculation of its harmonic spectrum, by frozen waves, found no imaginary mode at its own wavevectors.", "The remaining notes are on the crystal's structure and ground state.", "The crystal's relaxation began in space group P2_1/c with 20 atoms in the primitive cell, and ended within 0.03 Å of the higher symmetry of space group C2/m."]}, "run_times": {"this_property": ["Drawing of randomly displaced supercells: 1 s on 4 vCPUs (AMD EPYC).", "r²SCAN single point, 122 runs: from 11 s (30 atoms, 9 k-points) to 35 s (40 atoms, 12 k-points) on 4 vCPUs (Intel Xeon), summing to 47 min.", "r²SCAN single point, 24 runs (50 atoms): from 6 s to 13 s (both of those: 9 k-points) on 16 vCPUs, summing to 3.7 min.", "r²SCAN DFPT permittivity and Born charges with their ground state (10 atoms, 4×4×4 k-mesh, further k-points of its own for the field's response): 16 s on 16 vCPUs (Intel Xeon).", "phono3py and FourPhonon, phonon Boltzmann transport with three-phonon scattering and randomly sampled four-phonon processes, after a fit of force constants to given forces (10 atoms, 810 three-phonon q-points): 5.6 min on 16 vCPUs (AMD EPYC).", "Together these used 5.7 vCPU-hours."]}}